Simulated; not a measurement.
{"formula": "Au5As", "space_group": "Amm2", "property": "band gap", "method": {"name": "HSE06, without phonons or spin–orbit coupling, but for the values that name the coupling", "program": "dft", "known_error": "In our tests HSE06 closed several narrow gaps, of up to 0.3 eV, and an optical one of 0.75 eV. A zero can also be false where the real crystal has a lower symmetry."}, "structure": {"cell": {"a": 4.877, "b": 2.869, "c": 15.298}, "sites": [["Au", "2a", 0, 0, 0], ["Au", "2a", 0, 0, 0.3345], ["Au", "2a", 0, 0, 0.6675], ["Au", "2b", 0.5, 0, 0.1068], ["Au", "2b", 0.5, 0, 0.4412], ["As", "2b", 0.5, 0, 0.7678]], "relaxed_in": "r²SCAN", "starting_structure": "a calculated one from the Alexandria database"}, "values": {"band_gap_eV": 0.0, "band_gap_with_spin_orbit_eV": 0.0}, "ground_state": {"method": "r²SCAN", "program": "dft", "energy_above_hull_meV_per_atom": 147, "band_gap_eV": 0.0, "band_gap_with_spin_orbit_eV": 0.0, "magnetic_order": "none"}, "notes_on_the_results": {"notes": ["When HSE06 is made self-consistent with spin–orbit coupling, there is still no gap."]}, "run_times": {"this_property": ["HSE06 single point with band energies (6 atoms, 200 k-points, bands at 9 k-points): 37 s on 16 vCPUs (Intel Xeon).", "r²SCAN+SOC single point with band energies (6 atoms, 288 k-points, with a search for the band edges over many further k-points): 32 s on 16 vCPUs (Intel Xeon).", "HSE06+SOC single point with band energies (6 atoms, 200 k-points, bands at 5 k-points): 8.8 min on 16 vCPUs (Intel Xeon).", "Together these used 2.6 vCPU-hours."]}}